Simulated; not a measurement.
{"reaction": "[MoCl(OH)₃(H₂O)₂] + Cl⁻ + H⁺ ⇌ [MoOCl₂(H₂O)₃] + H₂O", "what": "Exchange of hydroxide, oxide or water for Cl⁻, and a proton, to give Mo(IV) with 2 × chloride, at a net charge of 0", "ligand": {"name": "chloride", "as_a_neutral_molecule": "HCl", "SMILES_without_its_movable_protons,_and_with_its_donors_numbered": "[Cl-:1]"}, "about": "An equilibrium in water at 25 °C and infinite dilution, of the sort that decides what wet etches, cleans and polishes dissolve and keep in solution. A complex here has one central atom, and is given in its lowest form found, with whatever number of bound waters that has. Ions and ligands are crossed to fill series, so many of these species would really precipitate, polymerise or react further, or form too slowly to be seen, and none of that is considered.", "series": ["Exchange of hydroxide, oxide or water for Cl⁻, and a proton, to give M(IV) with 2 × chloride, at a net charge of 0", "Exchange of hydroxide, oxide or water for L, with a charge of −1, and a proton, to give Mo(IV) with 2 × L, at a net charge of 0", "Exchange of hydroxide, oxide or water for Cl⁻, and a proton, to give Mo(IV) with n × chloride, at a net charge of 0", "Exchange of hydroxide, oxide or water for Cl⁻, and a proton, to give Mo(IV) with 2 × chloride, at a net charge of q"], "method": {"solvent": "There are two models of the water, both inside a continuum. The fuller one gives each solute 12 explicit outer waters, beyond any that are bound to its centre. The other has no outer waters. The continuum has no hydrogen bonds, and hydrates small or highly charged ions too weakly, so without outer waters a reaction that neutralises charge is often too favourable by many powers of ten.", "structures": "The learned potential OrbMol-v2, with a cheap continuum and corrections from DFT, searched the number of bound waters, the donors, the protons' places, the shape and the conformation. The lowest forms were then relaxed in B3LYP-D4 by PySCF, in C-PCM water with SMD's radii, with def2-SVP on H to F, def2-TZVP on heavier atoms (less the main groups' f functions), and diffuse functions on N, chalcogens and halogens. They were ranked by their free energy in ωB97M-V, the main method, less 8 kJ/mol for each bound water, which is our estimate of its gain from outer waters. The lowest was given outer waters, as were any close second and any likely form with one or two more bound waters, which may last only among outer ones. The lowest of those was then taken, by that method and the potential's vibrations, or by DFT's own where those were in doubt. It's used in every method. The model with no outer waters uses the form from which that cluster was begun, which needn't be its own lowest. Except under its clusters, a species is described below as it is with no outer waters.", "outer_waters": "The learned potential searched about 250 arrangements of the outer waters on that form, and B3LYP-D4 relaxed the whole of the likeliest cluster in which the solute keeps its protons and ligands. Its vibrations are from one-sided differences of DFT's forces, less the potential's estimate of their anharmonic error. A solute X has the chemical potential of X(H₂O)₁₂, less that of (H₂O)₁₂ at a twelfth of the liquid's concentration. One minimum so stands for the liquid's many arrangements. Bound waters may come off as it relaxes, which leaves more than 12 outer ones, and those further ones are subtracted at water's own chemical potential. The solute's conformation isn't searched again among the waters, so it may keep an inner hydrogen bond that they would really open. A free ligand, or an ion with only water's ligands, usually has the mean of two or three independent searches. Any CCSD(T) value with outer waters is ωB97M-V's, plus what CCSD(T) changes in the reaction without them, in which each proton is for this counted as H₃O⁺ less H₂O. There is none if a species has another form among the waters.", "free_energies": "All methods share the terms for nuclear motion: a rigid rotor with B3LYP-D4's unscaled harmonic vibrations, from differences of its forces, with Grimme's free-rotor entropy for modes under about 100 cm⁻¹. Small imaginary wavenumbers, which waters' nearly free turns often give, count as real. The terms include the spin's multiplicity and the symmetry number, which for a complex and its clusters is that of its donors on the nearest ideal polyhedron, halved if it's chiral and its ligand isn't. A linear complex has the whole molecule's, if that is larger. Other forms, conformers and orbital degeneracy aren't counted. Solutes are at 1 mol/L, and water is the pure liquid.", "stand_ins": "So it searched again, with a closed-shell element standing in for the centre, for the outer waters of [MoCl(OH)₃(H₂O)₂], and for the outer waters of [MoOCl₂(H₂O)₃]. DFT relaxed both results with the real element, and the second was taken if it was clearly lower or a new form.", "energies": "Final energies are single points by PySCF, in the def2-TZVPD basis with density fitting, in SMD's continuum of water at 25 °C, with SMD18's radii for Br and I and at least 2 Å for each metal. Elements past Kr have def2's scalar-relativistic core potentials, and there is no other relativity, no spin–orbit coupling and no counterpoise correction. The second continuum is C-PCM, with 1.2 times the van der Waals radii (1.32 Å for H, and at least 2.4 Å for metals) and no surface tensions. The values in a vacuum are on the same structures. There most ions with two or more negative charges don't bind their last electrons, which only the basis holds in. Open shells are unrestricted. Several fillings of the centre's open shell were tried where its levels lie close.", "water": "With outer waters, a water molecule's chemical potential is the step from (H₂O)₁₂ to (H₂O)₁₃, by the means of about 16 searches of each. Without them, it's that of one molecule in the continuum, at 55.34 mol/L.", "protons": "With outer waters, the proton's chemical potential is calculated, as the step from (H₂O)₁₂ to H⁺(H₂O)₁₂. Without them it isn't calculated: its hydration free energy is −1112.5 kJ/mol, which Tissandier and colleagues derived from measurements (as given by Kelly, Cramer and Truhlar, J. Phys. Chem. B 111, 408).", "properties": "Charges, spins and Wiberg's bond orders are of ωB97M-V's orbitals in SMD, in intrinsic atomic orbitals that are built on the free atoms' Hartree–Fock orbitals. The frontier levels are that calculation's too, where the lowest empty one is often a diffuse state, and the dipole is about the centre of mass.", "tests": "Of 464 species that were searched again with twice the starts, 13 came out over 14 kJ/mol lower with outer waters, which is 2.5 powers of ten in a constant, and 13 as much higher. The largest fall was 25 kJ/mol. Of 925 searches of outer waters on ions that had several, 1 ended over 25 kJ/mol above their middle one, or the lower of two. Such a stray is left out, but wouldn't be noticed in a complex with a ligand, which nearly always has only one. In 189 reactions with no outer waters, ωB97M-V/def2-QZVPPD was 2.9 kJ/mol from the main method on average (4.2% of their free energies' mean size). In 189 reactions with no outer waters, ωB97M-V by Psi4 was 0.9 kJ/mol from the main method on average (1.3% of their free energies' mean size).", "runs": "The runs below include those on rival forms, whose warnings needn't apply to the forms that are used."}, "results": [{"model": "with 12 outer waters", "equation": "[MoCl(OH)₃(H₂O)₂] + Cl⁻ + H⁺ ⇌ [MoOCl₂(H₂O)₃] + H₂O", "known_error": "We found too few measured constants of this sort to check it. As a rough guide, this is the check of our binding constants. Against 553 binding constants that were measured, or follow from measured constants, ωB97M-V's values with 12 outer waters were 2.5 powers of ten off on average (50% of their mean size), with a mean error of +1.8.", "scatter": "Independent searches of one solute's outer waters scatter by about 6 kJ/mol, which here is a standard deviation of about 1.5 in the value.", "log₁₀ K of exchange": {"ωB97M-V": 4.1, "PBE0-D3(BJ)": 0.4, "r²SCAN-D4": -3.1}, "agreement": "The 3 methods differ in sign, and span 7.2, or 176% of ωB97M-V's value. They share the structures and the model of the water, whose errors aren't in that spread."}, {"model": "with no outer waters", "equation": "[MoCl(OH)₃(H₂O)₂] + Cl⁻ + H⁺ ⇌ [MoOCl₂(H₂O)₃] + H₂O", "known_error": "We found too few measured constants of this sort to check it. As a rough guide, this is the check of our binding constants. Against 553 binding constants that were measured, or follow from measured constants, ωB97M-V's values with no outer waters were 9.3 powers of ten off on average (185% of their mean size), with a mean error of +9.3.", "log₁₀ K of exchange": {"ωB97M-V": 7.5, "PBE0-D3(BJ)": 7.1, "r²SCAN-D4": 3.1, "LC-ωPBE-D3(BJ)": 7.5}, "agreement": "The 4 methods agree in sign, and span 4.4, or 59% of ωB97M-V's value. They share the structures and the model of the water, whose errors aren't in that spread.", "in_another_continuum": {"ωB97M-V in C-PCM": 4.7}}], "free_energy's_parts_kJ_per_mol": {"ωB97M-V energy in a vacuum": -1447.7, "ωB97M-V SMD solvation": 240.4, "the protons' cited hydration": 1112.5, "B3LYP-D4 nuclear motion, with spin and symmetry": 51.8, "total with no outer waters": -42.9, "ωB97M-V change to the model with outer waters": 19.6, "total with 12 outer waters": -23.3}, "species": [{"species": "[MoCl(OH)₃(H₂O)₂]", "spin": "triplet", "spins_tried": ["triplet", "singlet"], "ωB97M-V_⟨S²⟩": 2.01, "coordination_number": 6, "shape": "distorted octahedral", "opposite_each_other": ["Cl and H₂O", "H₂O and OH", "OH and OH"], "bonds_to_the_centre": [{"donor": "Cl", "B3LYP-D4_lengths_Å": [2.407], "ωB97M-V_bond_orders": [0.62]}, {"donor": "OH", "B3LYP-D4_lengths_Å": [1.913, 1.954, 1.954], "ωB97M-V_bond_orders": [0.87, 0.75, 0.75]}, {"donor": "H₂O", "B3LYP-D4_lengths_Å": [2.206, 2.316], "ωB97M-V_bond_orders": [0.28, 0.22]}], "ωB97M-V_charges_e": {"Mo": 1.61, "Cl": -0.57, "OH, on average": -0.45, "H₂O, on average": 0.16}, "ωB97M-V_spin_on_the_centre": 1.89, "most_positive_proton": {"on": "O", "ωB97M-V_charge_e": 0.443, "B3LYP-D4_bond_length_Å": 0.973}, "ωB97M-V_levels_eV": {"highest filled": -8.62, "lowest empty": 0.373}, "ωB97M-V_dipole_D": 10.26, "ωB97M-V_SMD_solvation_energy_kJ_per_mol": -138.4, "B3LYP-D4_zero_point_energy_kJ_per_mol": 235.8, "symmetry_number": 1, "searched": {"relaxations by the learned potential": 264, "constitutions ranked by DFT": 13, "forms that DFT began to relax": 14}, "other_forms": [{"form": "[MoCl(OH)₃(H₂O)]", "spin": "triplet", "shape": "trigonal bipyramidal", "donors": {"Cl": 1, "OH": 3, "H₂O": 1}, "free_energy_above_it_with_no_outer_waters_kJ_per_mol": {"ωB97M-V": -0.6, "PBE0-D3(BJ)": -6.1, "r²SCAN-D4": -0.2, "LC-ωPBE-D3(BJ)": -2.6}}, {"form": "[MoOCl(OH)(H₂O)₃]", "spin": "singlet", "shape": "octahedral", "donors": {"Cl": 1, "O": 1, "H₂O": 3, "OH": 1}, "free_energy_above_it_with_no_outer_waters_kJ_per_mol": {"ωB97M-V": 17.9, "PBE0-D3(BJ)": 38.0, "r²SCAN-D4": 51.6, "LC-ωPBE-D3(BJ)": 38.2}}], "forms_compared_with_outer_waters": {"about": "Each is from its own search, and as DFT left it. Their free energies are by ωB97M-V and the learned potential's vibrations, and are unsure by about 10 kJ/mol. ", "forms": [{"form": "[MoCl(OH)₃(H₂O)₂]", "spin": "triplet", "shape": "octahedral", "donors": {"Cl": 1, "OH": 3, "H₂O": 2}, "free_energy_kJ_per_mol": 0}, {"form": "[MoCl(OH)₃(H₂O)]", "spin": "triplet", "shape": "trigonal bipyramidal", "donors": {"Cl": 1, "OH": 3, "H₂O": 1}, "free_energy_kJ_per_mol": 16}]}, "its_clusters_with_outer_waters": [{"hydrogen_bonds_given_to_the_outer_waters": 5, "hydrogen_bonds_taken_from_them": 5, "ωB97M-V_charge_on_them_e": 0.07, "B3LYP-D4_bonds_to_the_centre_Å": {"Cl": [2.42], "OH": [1.927, 1.963, 1.975], "H₂O": [2.136, 2.265]}, "ωB97M-V_chemical_potential_less_that_with_no_outer_waters_kJ_per_mol": -8.7}]}, {"species": "Cl⁻", "spin": "singlet", "ωB97M-V_most_negative_donor's_charge_e": -1.0, "ωB97M-V_levels_eV": {"highest filled": -8.9, "lowest empty": 2.17}, "ωB97M-V_dipole_D": 0.0, "ωB97M-V_SMD_solvation_energy_kJ_per_mol": -269.7, "B3LYP-D4_zero_point_energy_kJ_per_mol": 0.0, "symmetry_number": 1, "its_clusters_with_outer_waters": [{"hydrogen_bonds_given_to_the_outer_waters": 0, "hydrogen_bonds_taken_from_them": 4, "ωB97M-V_charge_on_them_e": -0.25, "ωB97M-V_chemical_potential_less_that_with_no_outer_waters_kJ_per_mol": -32.2}, {"hydrogen_bonds_given_to_the_outer_waters": 0, "hydrogen_bonds_taken_from_them": 4, "ωB97M-V_charge_on_them_e": -0.27, "ωB97M-V_chemical_potential_less_that_with_no_outer_waters_kJ_per_mol": -30.5}, {"hydrogen_bonds_given_to_the_outer_waters": 0, "hydrogen_bonds_taken_from_them": 4, "ωB97M-V_charge_on_them_e": -0.26, "ωB97M-V_chemical_potential_less_that_with_no_outer_waters_kJ_per_mol": -31.9}]}, {"species": "[MoOCl₂(H₂O)₃]", "spin": "singlet", "spins_tried": ["triplet", "singlet"], "coordination_number": 6, "shape": "distorted octahedral", "opposite_each_other": ["Cl and Cl", "H₂O and H₂O", "H₂O and O"], "bonds_to_the_centre": [{"donor": "Cl", "B3LYP-D4_lengths_Å": [2.454, 2.455], "ωB97M-V_bond_orders": [0.5, 0.5]}, {"donor": "O", "B3LYP-D4_lengths_Å": [1.676], "ωB97M-V_bond_orders": [2.01]}, {"donor": "H₂O", "B3LYP-D4_lengths_Å": [2.125, 2.128, 2.405], "ωB97M-V_bond_orders": [0.36, 0.35, 0.17]}], "ωB97M-V_charges_e": {"Mo": 1.27, "Cl, on average": -0.62, "O": -0.55, "H₂O, on average": 0.17}, "most_positive_proton": {"on": "O", "ωB97M-V_charge_e": 0.44, "B3LYP-D4_bond_length_Å": 0.973}, "ωB97M-V_levels_eV": {"highest filled": -7.676, "lowest empty": 0.523}, "ωB97M-V_dipole_D": 9.25, "ωB97M-V_SMD_solvation_energy_kJ_per_mol": -136.9, "B3LYP-D4_zero_point_energy_kJ_per_mol": 209.0, "symmetry_number": 2, "searched": {"relaxations by the learned potential": 264, "constitutions ranked by DFT": 21, "forms that DFT began to relax": 14}, "other_forms": [{"form": "[MoCl₂(OH)₂(H₂O)₂]", "spin": "triplet", "shape": "octahedral", "donors": {"Cl": 2, "OH": 2, "H₂O": 2}, "free_energy_above_it_with_no_outer_waters_kJ_per_mol": {"ωB97M-V": 4.7, "PBE0-D3(BJ)": -17.3, "r²SCAN-D4": -32.8, "LC-ωPBE-D3(BJ)": -14.1}}, {"form": "[MoOCl₂(H₂O)₂]", "spin": "singlet", "shape": "trigonal bipyramidal", "donors": {"Cl": 2, "O": 1, "H₂O": 2}, "free_energy_above_it_with_no_outer_waters_kJ_per_mol": {"ωB97M-V": 7.1, "PBE0-D3(BJ)": -0.3, "r²SCAN-D4": 3.9, "LC-ωPBE-D3(BJ)": 4.6}}], "B3LYP-D4_harmonic_wavenumbers_cm⁻¹": "80 97 111 127 146 151 172 205 212 221 228 268 281 293 305 321 331 356 416 423 540 656 709 991 1566 1580 1586 3710 3712 3748 3786 3786 3829", "B3LYP-D4_atoms_Å": "Mo 0.000 0.000 0.000; Cl 2.006 -0.986 -1.016; Cl -1.482 0.665 1.840; O -0.859 0.520 -1.341; O -0.796 -1.963 0.168; O 1.226 -0.745 1.930; O 1.128 1.769 0.356; H -0.272 -2.754 -0.048; H -1.413 -2.201 0.881; H 2.191 -0.809 1.839; H 1.063 -0.274 2.763; H 2.082 1.814 0.173; H 0.946 2.342 1.121", "forms_compared_with_outer_waters": {"about": "Each is from its own search, and as DFT left it. Their free energies are by ωB97M-V and the learned potential's vibrations, and are unsure by about 10 kJ/mol. ", "forms": [{"form": "[MoOCl₂(H₂O)₃]", "spin": "singlet", "shape": "octahedral", "donors": {"Cl": 2, "O": 1, "H₂O": 3}, "free_energy_kJ_per_mol": 0}, {"form": "[MoCl₂(OH)₂(H₂O)₂]", "spin": "triplet", "shape": "octahedral", "donors": {"Cl": 2, "OH": 2, "H₂O": 2}, "free_energy_kJ_per_mol": 14}]}, "its_clusters_with_outer_waters": [{"hydrogen_bonds_given_to_the_outer_waters": 6, "hydrogen_bonds_taken_from_them": 6, "ωB97M-V_charge_on_them_e": 0.26, "B3LYP-D4_bonds_to_the_centre_Å": {"Cl": [2.505, 2.513], "O": [1.68], "H₂O": [2.111, 2.118, 2.353]}, "ωB97M-V_chemical_potential_less_that_with_no_outer_waters_kJ_per_mol": -22.6}], "the_first_cluster's_B3LYP-D4_atoms_Å": "Mo 0.000 0.000 0.000; Cl 2.327 -0.794 -0.478; Cl -2.232 0.626 0.970; O -0.284 0.605 -1.541; O -0.745 -1.968 -0.244; O 0.456 -0.881 2.134; O 0.807 1.700 0.957; H -0.175 -2.780 -0.285; H -1.571 -2.227 0.256; H 0.408 -1.873 2.209; H -0.130 -0.553 2.864; H 1.720 1.756 1.344; H 0.217 2.290 1.514; O 2.304 2.593 4.913; H 2.812 2.020 5.507; H 2.641 2.386 4.009; O 3.115 1.912 2.351; H 3.328 0.958 2.493; H 3.912 2.312 1.970; O 0.563 -4.310 -0.118; H 1.556 -4.284 -0.123; H 0.293 -5.071 -0.653; O 3.207 -3.859 0.137; H 3.060 -2.921 -0.097; H 3.287 -3.849 1.118; O -1.920 -2.940 3.726; H -2.274 -3.589 4.352; H -1.043 -3.286 3.429; O -2.956 -2.496 1.180; H -3.190 -1.551 1.220; H -2.668 -2.710 2.098; O -0.425 2.247 4.899; H -0.662 1.310 4.750; H 0.561 2.279 4.944; O 0.433 -3.561 2.538; H 1.371 -3.685 2.810; H 0.366 -3.975 1.648; O -0.841 3.209 2.385; H -0.724 2.901 3.324; H -1.650 2.760 2.082; O 3.182 -0.820 2.605; H 2.195 -0.785 2.608; H 3.366 -0.912 1.651; O -1.423 -0.244 3.991; H -1.679 -1.194 4.069; H -1.994 0.108 3.284; O 3.166 -3.577 2.934; H 3.309 -2.603 2.981; H 3.736 -3.972 3.612"}], "run_times": ["a search by a learned potential (OrbMol-v2, with a cheap continuum), with single points and forces by B3LYP-D4 in C-PCM water in PySCF, 4 runs (16 to 17 atoms): 147 to 331 s each on 8 vCPUs (AMD EPYC).", "relaxation of the likeliest forms by B3LYP-D4 in C-PCM water, in PySCF, 4 runs (13 to 14 atoms): 215 to 445 s each on 8 vCPUs (AMD EPYC, Intel Xeon).", "a search by a learned potential (OrbMol-v2, with a cheap continuum), with single points by B3LYP-D4 in C-PCM water in PySCF (3 atoms): 18 s on 8 vCPUs (AMD EPYC).", "relaxation of the likeliest forms by B3LYP-D4 in C-PCM water, in PySCF (3 atoms): 17 s on 4 vCPUs (AMD EPYC).", "vibrations by B3LYP-D4 in C-PCM water, in PySCF, 2 runs (3 to 10 atoms): 5 to 244 s each on 4 vCPUs (AMD EPYC).", "def2-TZVPD single points in PySCF, in four functionals in SMD water, and in ωB97M-V also in C-PCM and a vacuum, 18 runs (1 to 14 atoms): 9 to 371 s each on 4 vCPUs (AMD EPYC, Intel Xeon).", "vibrations by B3LYP-D4 in C-PCM water, in PySCF, 5 runs (11 to 14 atoms): 138 to 246 s each on 16 vCPUs (AMD EPYC).", "a search of outer waters by a learned potential (OrbMol-v2, with a cheap continuum), 7 runs (37 to 50 atoms): 419 to 1,153 s each on 32 vCPUs (AMD EPYC, Intel Xeon).", "relaxation with outer waters by B3LYP-D4 in C-PCM water, in PySCF, 11 runs (37 to 50 atoms): 310 to 2,566 s each on 16 vCPUs (AMD EPYC, Intel Xeon).", "a search of outer waters by a learned potential (OrbMol-v2, with a cheap continuum), with a closed-shell stand-in for the centre, 4 runs (47 to 50 atoms): 930 to 1,366 s each on 32 vCPUs (AMD EPYC, Intel Xeon).", "def2-TZVPD single points in PySCF, in three functionals in SMD water, 4 runs (47 to 50 atoms): 953 to 1,618 s each on 16 vCPUs (AMD EPYC, Intel Xeon).", "vibrations with outer waters by B3LYP-D4 in C-PCM water, in PySCF, 8 runs (37 to 50 atoms): 642 to 1,991 s each on 32 vCPUs (AMD EPYC, Intel Xeon).", "single point by B3LYP-D4 in C-PCM water, in PySCF (1 atoms): 11 s on 4 vCPUs (AMD EPYC).", "def2-TZVPD single points in PySCF, in three functionals in SMD water, 3 runs (37 atoms): 535 to 639 s each on 8 vCPUs (AMD EPYC, Intel Xeon)."]}